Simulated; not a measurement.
{"formula": "MgIn2Se4", "space_group": "I-42m", "property": "band gap", "method": {"name": "HSE06, without phonons or spin–orbit coupling, but for the values that name the coupling", "program": "dft", "known_error": "In our tests on 150 semiconductors to which it gave 1 to 4 eV, HSE06 missed the measured gap by 0.3 eV on average, and was up to about 1 eV too narrow in ionic ones."}, "notes": ["The change that spin–orbit coupling makes to the gap is from HSE06 made self-consistent with it.", "In our tests on 16 gaps under 4 eV, HSE06 with the coupling was 0.2 eV narrower than measured on average, and it can be 1 eV narrower in an ionic crystal."], "caution": "The crystal's structure or ground state is in some doubt; see the notes after the results.", "structure": {"cell": {"a": 5.779, "c": 11.755}, "sites": [["Mg", "2a", 0, 0, 0], ["In", "4d", 0, 0.5, 0.25], ["Se", "8i", 0.2307, 0.2307, 0.3861]], "relaxed_in": "r²SCAN+rVV10", "starting_structure": "a calculated one from the Alexandria database"}, "values": {"band_gap_eV": 1.99, "gap_type": "direct", "valence_top_at": "Γ", "conduction_bottom_at": "Γ", "least_direct_gap_eV": 1.99, "band_gap_with_spin_orbit_eV": 1.85, "least_direct_gap_with_spin_orbit_eV": 1.85}, "ground_state": {"method": "r²SCAN+rVV10", "program": "dft", "energy_above_hull_meV_per_atom": 13, "band_gap_eV": 1.53, "magnetic_order": "none"}, "notes_on_the_results": {"notes": ["The remaining notes are on the crystal's structure and ground state.", "The crystal lies 13 meV per atom above another structure of this formula, one from the Materials Project in space group P-1."]}, "run_times": {"this_property": ["HSE06 single point with band energies (7 atoms, 75 k-points, bands at 3 k-points): 14 s on 16 vCPUs (AMD EPYC).", "r²SCAN+SOC single point with band energies (7 atoms, 32 k-points, with a search for the band edges over many further k-points): 13 s on 16 vCPUs (Intel Xeon).", "HSE06+SOC single point (7 atoms, 75 k-points): 2.9 min on 16 vCPUs (Intel Xeon).", "r²SCAN single point, 2 runs (7 atoms): 10 s (75 k-points) and 19 s (200 k-points) on 4 vCPUs (Intel Xeon).", "r²SCAN single point with band energies, 2 runs (7 atoms, 75 k-points): 11 s (bands at 3 k-points) and 24 s (bands at 49 k-points) on 4 vCPUs (Intel Xeon).", "Together these used 57 vCPU-minutes."]}}